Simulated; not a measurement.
{"formula": "BiMnO3", "space_group": "C2/c", "property": "vacancy", "of": {"defect": "Bi vacancy", "charge": 0}, "method": {"name": "r²SCAN+U (U = 1.7 eV on Mn) supercell, relaxed in a fixed cell", "program": "dft", "known_error": ""}, "notes": ["Only the neutral defect was calculated, though in a crystal with a gap a charged one may cost less.", "The values leave out spin–orbit coupling.", "The remaining notes are on the crystal's structure and ground state.", "In our tests on oxides, the gap in r²SCAN with a U missed measured ones by 0.5 eV on average, and was about as often too wide as too narrow.", "r²SCAN+U can choose the wrong magnetic order, or give one to a crystal that really has none."], "values": {"formation_energy_with_its_atom_put_in_its_element_eV": null, "element_as": null, "change_of_net_moment_muB": null}, "structure": {"cell": {"a": 9.582, "b": 5.634, "c": 9.891, "beta": 110.74}, "sites": [["Bi", "8f", 0.1366, 0.2163, 0.626], ["Mn", "4c", 0.25, 0.25, 0], ["Mn", "4e", 0, 0.2131, 0.25], ["O", "8f", 0.0981, 0.173, 0.0813], ["O", "8f", 0.1465, 0.4323, 0.3685], ["O", "8f", 0.147, 0.0455, 0.8358]], "relaxed_in": "r²SCAN+U (U = 1.7 eV on Mn)", "starting_structure": "a calculated one from the Materials Project"}, "ground_state": {"method": "r²SCAN+U", "program": "dft", "energy_above_hull_meV_per_atom": 23, "magnetic_order": "ferromagnetic"}, "notes_on_the_results": {"notes": ["Its energy isn't settled. With the atom put back, the supercell doesn't return to the crystal's state, but stays 0.25 eV above it. In a supercell of 80 atoms that repeats every 11.1 Å, the calculation gave 3.13 eV for the vacancy, against rhombohedral Bi (space group R-3m). That is after 0.03 eV was taken off, by an estimate, for electrons or holes that crowd the bands. Relaxed again without the vacancy, the supercell stays 0.25 eV above the undistorted crystal, so the vacancy is set against the undistorted one, with only 0.05 eV taken off for that. The cell's net moment changed by −3.00 μB. A lone vacancy's energy in this crystal may be very different, so nothing here counts as a value. A learned potential (PET-OMat) gave DFT its first guess. Four further starting structures for DFT had a new bond between two of the vacancy's anions, or one anion moved into the empty site. Those gave no clearly lower form."]}, "run_times": {"this_property": ["The learned potential PET-OMat, relaxations of a supercell with a vacancy (79 atoms, 1 defect position): 98 s on 16 vCPUs (AMD EPYC).", "r²SCAN+U relaxation in a fixed cell, 20 runs (2×2×2 k-mesh, spin-polarised): from 3.0 min (79 atoms, 9 steps) to 18 min (79 atoms, 30 steps) on 16 vCPUs (Intel Xeon), summing to 2.5 h.", "r²SCAN+U single point (20 atoms, 32 k-points, spin-polarised): 14 s on 4 vCPUs (AMD EPYC 9R45).", "r²SCAN+U single point (20 atoms, 192 k-points, spin-polarised): 14 s on 16 vCPUs (AMD EPYC).", "r²SCAN+U single point, 3 runs (48 k-points, spin-polarised): from 8.6 min to 9.7 min (both of those: 79 atoms) on 16 vCPUs (Intel Xeon), summing to 28 min.", "Together these used 47 vCPU-hours.", "Its runs, timed or not, include those on the perfect crystal, but not any shared ones behind its element's energy."]}}